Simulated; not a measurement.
{"formula": "Mg6PtAg3", "space_group": "P2_1/m", "property": "relaxed structure and formation energy", "method": {"name": "r²SCAN", "program": "dft", "known_error": "On alloys and other crystals with few anions or none in our tests, it missed measured formation enthalpies by 0.05 eV per atom and volumes by 1.5% on average. Its competing phases and elements may have used any of our builds. Put on one zero, their energies agreed within 0.13 meV per atom in nine of ten, but about one magnetic run in fifty ended in another state."}, "notes": ["A learned potential took the relaxation's first steps, and DFT finished it. No distortion of lower symmetry was looked for, except any that an order of spins or orbitals brings, so the crystal may be unstable against one.", "The values with spin–orbit coupling rest on a further run, with no atom moved. All the others leave it out.", "The hull is built from a list of measured and predicted phases of these elements, in the same method. Most of those were relaxed by a learned potential and then loosely by DFT, which in a few left the potential's cell as it was.", "In our tests the cohesive energies of 22 transition metals missed by 0.4 eV per atom on average, and a compound carries its elements' errors in proportion.", "The states at the Fermi level are averaged over about 0.1 eV.", "A label such as Mg1 counts that element's sites, in the structure's order.", "The formation energy is relative to hcp Mg, fcc Pt and fcc Ag.", "Our list of phases has no other structure of this formula, so none was compared."], "values": {"formation_energy_eV_per_atom": -0.327, "energy_above_hull_meV_per_atom": 47, "cohesive_energy_eV_per_atom": 2.78, "band_gap_eV": 0.0, "states_at_fermi_level_per_eV_per_atom": 0.27, "unenhanced_sommerfeld_coefficient_mJ_per_K2_per_mol_of_atoms": 0.65, "density_g_per_cm3": 6.12, "volume_Å3_per_atom": 18.04, "magnetic_order": "none", "formation_energy_with_spin_orbit_eV_per_atom": -0.319, "band_gap_with_spin_orbit_eV": 0.0, "states_at_fermi_level_with_spin_orbit_per_eV_per_atom": 0.28, "dimensions_of_bonding": 3, "is_polar": false, "nearest_neighbours_Å": {"Mg–Pt": 2.66, "Mg–Ag": 2.76, "Mg–Mg": 2.88}, "neighbours": {"Mg1": "7 Ag at 2.81 to 2.91 Å and 3 Mg (1 at 3.02 and 2 at 3.17 Å)", "Mg2 and Mg5": "3 Pt at 2.80 to 2.84 Å, 4 Ag at 2.81 to 3.16 Å and 6 Mg at 2.88 to 3.33 Å", "Mg3": "8 Mg at 2.88 to 3.02 Å, 2 Pt at 3.06 Å and 4 Ag (2 at 3.24, 1 at 3.35 and 1 at 3.37 Å)", "Mg4": "1 Pt at 2.66 Å, 4 Ag (1 at 2.76, 2 at 2.80 and 1 at 2.93 Å) and 8 Mg at 2.91 to 3.43 Å", "Mg6": "1 Pt at 2.69 Å, 5 Ag at 2.77 to 2.94 Å and 7 Mg (2 at 2.92 and 5 at 3.33 to 3.44 Å)", "Pt": "10 Mg at 2.66 to 3.06 Å", "Ag1": "8 Mg at 2.76 to 2.94 Å and 2 Ag at 3.22 Å", "Ag2": "11 Mg at 2.80 to 3.37 Å and 3 Ag (2 at 3.36 and 1 at 3.41 Å)", "Ag3": "9 Mg at 2.77 to 3.35 Å and 4 Ag (2 at 3.22 and 2 at 3.28 Å)"}, "shortest_distances_of_other_pairs_Å": {"Pt–Ag": 3.42, "Pt–Pt": 3.6}, "lowest_mixture_of_other_formulas": [{"formula": "MgAg", "space_group": "Pm-3m", "share_of_atoms": 0.6, "formation_energy_eV_per_atom": -0.211, "structure_is_from": "the Materials Project"}, {"formula": "Mg3Pt", "space_group": "P6_3cm", "share_of_atoms": 0.4, "formation_energy_eV_per_atom": -0.62, "structure_is_from": "the Materials Project"}], "energy_above_that_mixture_meV_per_atom": 47}, "structure": {"cell": {"a": 8.21, "b": 4.588, "c": 9.875, "beta": 104.03}, "sites": [["Mg", "2e", 0.0398, 0.25, 0.4023], ["Mg", "2e", 0.2735, 0.25, 0.9944], ["Mg", "2e", 0.3535, 0.25, 0.2946], ["Mg", "2e", 0.4344, 0.25, 0.6049], ["Mg", "2e", 0.6428, 0.25, 0.1768], ["Mg", "2e", 0.8589, 0.25, 0.8128], ["Pt", "2e", 0.56, 0.25, 0.8803], ["Ag", "2e", 0.1466, 0.25, 0.7033], ["Ag", "2e", 0.743, 0.25, 0.5065], ["Ag", "2e", 0.9551, 0.25, 0.1039]], "relaxed_in": "r²SCAN", "before_relaxation": {"source": "a calculated one from the Alexandria database", "space_group": "P2_1/m", "cell": {"a": 8.303, "b": 4.624, "c": 9.982, "beta": 104.95}, "sites": [["Mg", "2e", 0.0387, 0.25, 0.4022], ["Mg", "2e", 0.2759, 0.25, 0.9923], ["Mg", "2e", 0.3505, 0.25, 0.2925], ["Mg", "2e", 0.4363, 0.25, 0.6028], ["Mg", "2e", 0.6391, 0.25, 0.1766], ["Mg", "2e", 0.8631, 0.25, 0.8129], ["Pt", "2e", 0.5643, 0.25, 0.8776], ["Ag", "2e", 0.1499, 0.25, 0.7019], ["Ag", "2e", 0.7442, 0.25, 0.5083], ["Ag", "2e", 0.95, 0.25, 0.1036]]}}, "notes_on_the_results": {"notes": ["No lower state came from starting with parallel spins."]}, "run_times": {"relaxation_and_ground_state": ["The learned potential PET-MAD, first guess at the structure, which DFT may not use (20 atoms): 10 s on 4 vCPUs (AMD EPYC).", "r²SCAN single point (20 atoms, 30 k-points, spin-polarised): 19 s on 4 vCPUs (AMD EPYC).", "r²SCAN single point, 4 runs (20 atoms): from 13 s (96 k-points, light settings) to 46 s (240 k-points) on 16 vCPUs (Intel Xeon), summing to 1.8 min.", "r²SCAN relaxation, 2 runs (20 atoms, 6 steps): 24 s (120 k-points) and 33 s (240 k-points) on 16 vCPUs (Intel Xeon).", "r²SCAN single point with band energies (20 atoms, 120 k-points, bands at 184 k-points): 50 s on 16 vCPUs (Intel Xeon).", "r²SCAN single point with density of states (20 atoms, 70 k-points, 560-point k-mesh for the density of states): 21 s on 16 vCPUs (Intel Xeon).", "r²SCAN+SOC single point with density of states (20 atoms, 70 k-points, 560-point k-mesh for the density of states): 2.2 min on 16 vCPUs (Intel Xeon).", "Together these used 1.7 vCPU-hours."]}}